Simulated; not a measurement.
{"property": "binding energies and charge levels of a defect pair", "host": "zircon, ZrSiO₄", "formula": "ZrSiO4", "space_group": "I4_1/amd", "defect": "Al on a site of Si next to Y on a site of Zr", "symbol": "Al_Si–Y_Zr", "method": "The defects' values and the gaps are calculated by DFT, and not measured. The main ones are the hybrid HSE06's, with PBE0's and r²SCAN's beside them where those were obtained. The program is the DFT code, a plane-wave PAW code, at 420 eV, with one mean-value k-point in each supercell. In every functional the cell is held at r²SCAN's lattice, and the host's sites and the distances between them are r²SCAN's. At each charge r²SCAN relaxed many starts in the small cell (sites, bonds made or broken, spins and random moves), and the best of those in the main cell. HSE06 then relaxed the best few at the charges that might be stable, with further starts where a carrier might settle on one atom. PBE0, whose gap is wider, relaxed HSE06's lowest states again. Charged cells have Kumagai and Oba's correction (Phys. Rev. B 89, 195205), by our own code, with the static permittivity. Band edges are the perfect crystal's in the same functional, a hybrid's from a coarse mesh plus r²SCAN's change to a fine one, and they aren't shifted to the measured gap. As a check of the size, r²SCAN's lowest structures were relaxed again in the large cell. There is no spin–orbit coupling, dispersion term or vibrational energy. Each run's spin is collinear and fixed. Open shells with no net spin were tried only on dangling bonds in a covalent crystal, or where some moments had turned over by themselves. Holes on separate anions were mostly tried only with parallel spins, so their net spin is undecided.", "known_error": "Against 60 measured levels of pairs, most of them in Si and none a deep one in an oxide, this method's HSE06 missed by 0.09 eV on average and by at most 0.42, so close levels or spins may be in the wrong order, and 14 of the 60 came out metastable or at or beyond a band's edge. Against 18 measured binding energies HSE06 missed by 0.21 eV on average and by at most 0.74, nearly always binding too strongly. Other functionals' values weren't checked against measurements. Levels in wide-gap oxides and nitrides are probably less sure, since they move with the share of exact exchange. The large cell moved about 95% of r²SCAN's levels and bindings by 0.09 eV or less, though it tends to move a layered host's further. Searching 61 defects again, with three times the random moves, found a lower state in HSE06 for 5 of them, by 0.2 to 0.5 eV, and at 7 of 183 stable charges.", "definitions": "The two parts are nearest neighbours of their kinds of site, and an interstitial lies beside its partner or on an atom beside it. A binding energy is the separate parts' energy less the pair's, so it's positive where they attract. At a fixed charge the parts share it in the cheapest way that their counted states allow, which may leave a hole (h⁺) or an electron (e⁻) to the crystal. At a given Fermi level each has its own stable charge, and electrons come and go at that level. A neutral defect is the lowest of its neutral state and its charged ones with their carriers given to the crystal, at the band's edge or self-trapped. Each charge has the lowest sites, shape and spin that were found for it, so a level may join states on unlike sites. Levels are thermodynamic. Stable charges, structures and unlabelled values are HSE06's. A level at or just beyond an edge is of a localised state, and may lie inside the real gap, above all where HSE06's is too narrow. Another functional's values are for the same charges, from its own valence band, and may lie outside its own gap. They're left out where no such state was obtained in it, or its lowest isn't counted. A state isn't counted if a carrier has over 30% of its weight spread on the far half of the atoms, so shallow, hydrogen-like levels are missing, and such a donor or acceptor shows as charged across the gap. Nor is one in which the host breaks down at an extreme charge, by joining its anions with more holes than the parts bring or by further atoms leaving their sites, though most that have a milder charge's shape do count, as do most pairs with v_O at +2. Such states weren't searched in full. A state's energy is its cell's less the perfect cell's, with its electrons exchanged at the valence band's top and no reservoir for its atoms. Its nearest atoms are in Å from its middle. An atom's moment is the spin in its share of the cell, which can be a neighbour's dangling bond's. A small v is a vacancy.", "notes_with_values_in_HSE06_unless_they_name_another_method": ["Some of these results are doubtful; see the notes after them."], "band_gap_eV": {"HSE06": 6.45, "PBE0": 7.23, "r2SCAN": 5.24}, "binding_energies": {"at_fixed_charge": [{"reaction": "Al_Si(+1) + Y_Zr(0) → Al_Si–Y_Zr(+1)", "binding_eV": {"HSE06": 0.15, "PBE0": 0.16}}, {"reaction": "Al_Si(0) + Y_Zr(0) → Al_Si–Y_Zr(0)", "binding_eV": {"HSE06": 0.24, "PBE0": 0.25}}, {"reaction": "Al_Si(0) + Y_Zr(-1) → Al_Si–Y_Zr(-1)", "binding_eV": {"HSE06": 0.11, "PBE0": 0.11, "r2SCAN": -0.08, "r2SCAN_in_the_large_cell": -0.09}}, {"reaction": "Al_Si(-1) + Y_Zr(-1) → Al_Si–Y_Zr(-2)", "binding_eV": {"HSE06": -0.43, "PBE0": -0.43, "r2SCAN": -0.43, "r2SCAN_in_the_large_cell": -0.42}}], "by_fermi_level_in_HSE06": [{"fermi_level": "the valence band's top", "reaction": "Al_Si(+1) + Y_Zr(+1) + e⁻ → Al_Si–Y_Zr(+1)", "binding_eV": {"HSE06": 0.11}}, {"fermi_level": "mid-gap", "reaction": "Al_Si(-1) + Y_Zr(-1) → Al_Si–Y_Zr(-2)", "binding_eV": {"HSE06": -0.43}}, {"fermi_level": "the host's own trapped electron's", "reaction": "Al_Si(-1) + Y_Zr(-1) → Al_Si–Y_Zr(-2)", "binding_eV": {"HSE06": -0.43}}], "between_neutral_defects_in_HSE06": {"binding_eV": {"HSE06": 0.24}, "with_their_carriers_in_the_crystal": []}, "further_apart_in_r2SCAN": {"charge": -2, "about": "Some pairings beyond nearest neighbours, on the nearest pair's kinds of site, each relaxed once at its spin, with no search. A negative energy means that it's bound more strongly.", "pairings": [{"sites_apart_Å": 4.68, "energy_above_the_nearest_pair_eV": {"r2SCAN": -0.25}}]}}, "stable_charges_in_HSE06": [1, 0, -1, -2], "charge_transition_levels": [{"transition": "(+1/0)", "above_valence_band_eV": {"HSE06": 0.1, "PBE0": 0.48}, "below_conduction_band_in_HSE06_eV": 6.35}, {"transition": "(0/-1)", "above_valence_band_eV": {"HSE06": 0.42, "PBE0": 0.8}, "below_conduction_band_in_HSE06_eV": 6.03}, {"transition": "(-1/-2)", "above_valence_band_eV": {"HSE06": 1.14, "PBE0": 1.54, "r2SCAN": 0.46, "r2SCAN_in_the_large_cell": 0.47}, "below_conduction_band_in_HSE06_eV": 5.31}], "parts_alone": {"Al_Si": {"stable_charges_in_HSE06": [1, 0, -1], "charge_transition_levels": [{"transition": "(+1/0)", "above_valence_band_eV": {"HSE06": 0.19, "PBE0": 0.58}, "below_conduction_band_in_HSE06_eV": 6.26}, {"transition": "(0/-1)", "above_valence_band_eV": {"HSE06": 0.6, "PBE0": 0.99, "r2SCAN": 0.11, "r2SCAN_in_the_large_cell": 0.13}, "below_conduction_band_in_HSE06_eV": 5.85}]}, "Y_Zr": {"stable_charges_in_HSE06": [1, 0, -1], "charge_transition_levels": [{"transition": "(+1/0)", "above_valence_band_eV": {"HSE06": 0.04, "PBE0": 0.41}, "below_conduction_band_in_HSE06_eV": 6.41}, {"transition": "(0/-1)", "above_valence_band_eV": {"HSE06": 0.29, "PBE0": 0.66}, "below_conduction_band_in_HSE06_eV": 6.17}]}}, "states": [{"method": "HSE06", "charge": 2, "stable_for_fermi_levels_eV": null, "net_spin_μB": 4, "structure": "One Al lies on a 4-fold site of Si, with 4 O at 1.68 to 1.78 Å. One Y lies on an 8-fold site of Zr, with 8 O at 2.16 to 2.46 Å. Those two atoms are 3.21 Å apart. Its largest moments, in μB, are 0.83 on O, 0.82 on O, 0.78 on O, 0.69 on O, 0.14 on O and 0.11 on O.", "energy_eV": {"HSE06": 439.897}, "of_which_Kumagai_Oba_correction_eV": 0.374}, {"method": "HSE06", "charge": 1, "stable_for_fermi_levels_eV": [0.0, 0.1], "net_spin_μB": 3, "structure": "One Al lies on a 4-fold site of Si, with 4 O at 1.68 to 1.78 Å. One Y lies on an 8-fold site of Zr, with 8 O at 2.17 to 2.46 Å. Those two atoms are 3.22 Å apart. Its largest moments, in μB, are 0.83 on O, 0.82 on O and 0.77 on O.", "energy_eV": {"HSE06": 439.696}, "of_which_Kumagai_Oba_correction_eV": 0.094, "nearest_atoms": ["Al 0.00 0.08 1.61", "Y 0.00 -0.08 -1.61", "O 1.29 0.08 2.69", "O -1.29 0.07 2.69", "O 0.00 -1.29 0.47", "O 0.00 1.37 0.38", "O 0.00 -2.22 -1.89", "O -2.12 0.08 -1.02", "O 2.12 0.07 -1.02", "O -1.25 0.06 -3.51", "O 1.26 0.06 -3.51", "O 0.01 2.27 -1.99", "Zr 0.00 0.05 4.53", "Si 0.00 0.06 -4.54"], "next_state_found": {"method": "HSE06", "higher_by_eV": {"HSE06": 0.16}, "net_spin_μB": 3, "structure": "One Al lies on a 4-fold site of Si, with 4 O at 1.68 to 1.77 Å. One Y lies on an 8-fold site of Zr, with 8 O at 2.19 to 2.42 Å. Those two atoms are 3.20 Å apart. Its largest moments, in μB, are 0.82 on O, 0.82 on O and 0.67 on O."}}, {"method": "HSE06", "charge": 0, "stable_for_fermi_levels_eV": [0.1, 0.42], "net_spin_μB": 2, "structure": "One Al lies on a 4-fold site of Si, with 4 O at 1.68 to 1.77 Å. One Y lies on an 8-fold site of Zr, with 8 O at 2.21 to 2.45 Å. Those two atoms are 3.24 Å apart. Its largest moments, in μB, are 0.82 on O and 0.82 on O.", "energy_eV": {"HSE06": 439.799}, "of_which_Kumagai_Oba_correction_eV": 0, "nearest_atoms": ["Al 0.00 0.00 1.62", "Y 0.00 0.00 -1.62", "O 1.29 0.00 2.69", "O -1.29 0.00 2.69", "O 0.00 -1.32 0.44", "O 0.00 1.32 0.44", "O -2.14 0.01 -1.03", "O 2.13 -0.01 -1.02", "O 0.00 2.23 -1.90", "O 0.00 -2.23 -1.90", "O -1.26 0.00 -3.54", "O 1.26 0.00 -3.53", "Zr 0.00 0.00 4.52", "Si 0.00 0.00 -4.55"], "next_state_found": {"method": "HSE06", "higher_by_eV": {"HSE06": 0.02}, "net_spin_μB": 2, "structure": "One Al lies on a 4-fold site of Si, with 4 O at 1.71 to 1.82 Å. One Y lies on an 8-fold site of Zr, with 8 O at 2.15 to 2.55 Å. Those two atoms are 3.94 Å apart. Its largest moments, in μB, are 0.86 on O and 0.79 on O."}}, {"method": "HSE06", "charge": -1, "stable_for_fermi_levels_eV": [0.42, 1.14], "net_spin_μB": 1, "structure": "One Al lies on a 4-fold site of Si, with 4 O at 1.70 to 1.80 Å. One Y lies on an 8-fold site of Zr, with 8 O at 2.18 to 2.41 Å. Those two atoms are 3.95 Å apart. Its largest moments, in μB, are 0.87 on O.", "energy_eV": {"HSE06": 440.218}, "of_which_Kumagai_Oba_correction_eV": 0.13, "nearest_atoms": ["Al 0.00 1.81 0.79", "Y 0.00 -1.81 -0.79", "O 0.00 2.93 -0.49", "O -1.27 1.63 1.92", "O 1.27 1.63 1.92", "O 0.00 0.45 -0.39", "O 0.00 -3.95 -0.38", "O 2.19 -1.70 -1.16", "O -2.20 -1.70 -1.16", "O 0.00 -2.98 -2.79", "O -1.25 -1.70 1.23", "O 1.25 -1.70 1.23", "O 0.00 -0.45 -2.78", "Zr 0.00 1.59 3.73"], "next_state_found": {"method": "HSE06", "higher_by_eV": {"HSE06": 0.12}, "net_spin_μB": 1, "structure": "One Al lies on a 4-fold site of Si, with 4 O at 1.69 to 1.81 Å. One Y lies on an 8-fold site of Zr, with 8 O at 2.21 to 2.47 Å. Those two atoms are 3.13 Å apart. Its largest moments, in μB, are 0.87 on O."}}, {"method": "HSE06", "charge": -2, "stable_for_fermi_levels_eV": [1.14, 6.45], "net_spin_μB": 0, "structure": "One Al lies on a 4-fold site of Si, with 4 O at 1.71 to 1.73 Å. One Y lies on an 8-fold site of Zr, with 8 O at 2.17 to 2.40 Å. Those two atoms are 3.67 Å apart.", "energy_eV": {"HSE06": 441.36}, "of_which_Kumagai_Oba_correction_eV": 0.515, "nearest_atoms": ["Al 0.00 1.67 0.76", "Y 0.00 -1.67 -0.76", "O 0.00 0.48 -0.46", "O 0.00 2.95 -0.40", "O -1.26 1.63 1.95", "O 1.26 1.63 1.95", "O 2.20 -1.71 -1.13", "O -2.21 -1.71 -1.13", "O 0.00 -3.89 -0.34", "O 0.00 -0.44 -2.80", "O 0.00 -2.97 -2.76", "O -1.26 -1.69 1.28", "O 1.26 -1.69 1.28", "Zr 0.00 1.60 -2.20", "Zr 0.00 1.61 3.74"], "next_state_found": {"method": "HSE06", "higher_by_eV": {"HSE06": 0.03}, "net_spin_μB": 0, "structure": "One Al lies on a 4-fold site of Si, with 4 O at 1.72 to 1.73 Å. One Y lies on an 8-fold site of Zr, with 8 O at 2.24 to 2.39 Å. Those two atoms are 3.01 Å apart."}}], "search": {"charges_tried": [-4, -3, -2, -1, 0, 1, 2], "r2SCAN_relaxations_in_the_small_cell": 280, "r2SCAN_relaxations_in_the_main_cell": 29, "HSE06_relaxations": 26}, "host_crystal": {"lattice": "relaxed in r²SCAN", "primitive_cell_Å": ["3.3118 3.3118 2.9941", "-3.3118 -3.3118 2.9941", "3.3118 -3.3118 -2.9941"], "atoms_Å": ["Zr 0.0000 -1.6559 0.7485", "Zr 3.3118 -1.6559 2.2456", "Si 3.3118 -1.6559 -0.7485", "Si 0.0000 -1.6559 3.7426", "O 3.3118 -2.8747 -1.8211", "O 0.0000 -0.4371 4.8152", "O 1.2188 -1.6559 2.6700", "O 2.0930 -1.6559 0.3241", "O 0.0000 -3.7489 1.1729", "O 3.3118 0.4371 1.8211", "O -1.2188 -1.6559 2.6700", "O 4.5306 -1.6559 0.3241"], "static_permittivity_in_r2SCAN_xx_yy_zz": [12.6, 12.6, 11.9], "supercells": {"small": {"atoms": 96, "nearest_image_Å": 11.1}, "main": {"atoms": 180, "nearest_image_Å": 13.8, "matrix": [[-3, -2, -2], [2, 0, -1], [0, -1, 2]], "k_point": [0.23, -0.23, -0.25]}, "large": {"atoms": 360, "nearest_image_Å": 16}}}, "notes_on_the_results": {"notes_with_values_in_HSE06_unless_they_name_another_method": ["Al_Si–Y_Zr(+1) has a state in which atoms of the host have joined or left their sites to take the further holes, which isn't counted. It would lie under the less positive charges for a Fermi level below 1.02 eV. The state that is given lies 1.52 eV above it.", "Al_Si(+2) has a state in which atoms of the host have joined or left their sites to take the further holes, which isn't counted. It would lie under the less positive charges for a Fermi level below 0.87 eV.", "In HSE06 the host traps an electron by itself, 0.09 eV from the band's edge, so a further one that a defect holds no more than 0.05 eV deeper isn't counted."]}, "run_times": ["search of many r²SCAN relaxations, four at a time, in the small cell, 9 runs (96 atoms): 638 to 1,810 s each on 16 vCPUs (AMD EPYC).", "r²SCAN relaxation, in the main cell, 31 runs: 53 to 423 s each on 8 vCPUs (AMD EPYC, Intel Xeon).", "HSE06 band edges, in the primitive cell (12 atoms): 13 s on 32 vCPUs (AMD EPYC).", "r²SCAN band edges, in the primitive cell, 2 runs (12 atoms): 6 to 14 s each on 32 vCPUs (AMD EPYC).", "HSE06 relaxation, in the main cell, 27 runs: 6 to 41 s each on one H100.", "r²SCAN relaxation, in the large cell, 4 runs: 5 to 11 s each on one H100.", "PBE0 relaxation, in the main cell, 5 runs: 6 to 18 s each on one H100.", "PBE0 band edges, in the primitive cell (12 atoms): 22 s on 32 vCPUs (AMD EPYC)."]}